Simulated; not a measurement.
{"formula": "HfTi4Ir5", "space_group": "P4/mmm", "property": "Mössbauer parameters", "of": {"nucleus": "193Ir"}, "method": {"name": "r²SCAN", "program": "dft", "known_error": "These runs use's own PAW data, which differ from the ground state's."}, "notes": ["Spin–orbit coupling is left out, which can move the gradients at and beside Hf and Ir. In our tests it moved some heavy elements' by next to nothing, and Bi's in Bi₂Se₃ by over half."], "caution": "Some of these results are doubtful; see the notes after them.", "structure": {"cell": {"a": 2.963, "c": 17.451}, "sites": [["Hf", "1a", 0, 0, 0], ["Ti", "2g", 0, 0, 0.2055], ["Ti", "2g", 0, 0, 0.4014], ["Ir", "1d", 0.5, 0.5, 0.5], ["Ir", "2h", 0.5, 0.5, 0.1137], ["Ir", "2h", 0.5, 0.5, 0.3003]], "relaxed_in": "r²SCAN", "starting_structure": "a calculated one from the Alexandria database"}, "values": {"sites": {"Ir1": {"isomer_shift_mm_per_s": 1.26, "quadrupole_splitting_mm_per_s": 1.14, "Vzz_1e21_V_per_m2": 7.39, "asymmetry": 0, "Vzz_axis": "along c"}, "Ir2": {"isomer_shift_mm_per_s": 1.2, "quadrupole_splitting_mm_per_s": -0.3, "Vzz_1e21_V_per_m2": -1.93, "asymmetry": 0, "Vzz_axis": "along c"}, "Ir3": {"isomer_shift_mm_per_s": 1.26, "quadrupole_splitting_mm_per_s": -0.09, "Vzz_1e21_V_per_m2": -0.57, "asymmetry": 0, "Vzz_axis": "along c"}}, "mean_isomer_shift_mm_per_s": 1.24}, "ground_state": {"method": "r²SCAN", "program": "dft", "energy_above_hull_meV_per_atom": 43, "magnetic_order": "none"}, "notes_on_the_results": {"notes": ["The parameters are for atoms at rest. Velocities are for the γ ray of 73 keV. The splitting has the sign of eQVzz, for the ground level's tabulated quadrupole moment Q of +751 mb (Stone, IAEA, INDC(NDS)-0833, 2021). A site's number counts its element's sites in the structure's order.", "At Ir2, a coarser mesh of k-points changes the quadrupole splitting by 0.03 mm/s.", "By Löwdin's projections in the DFT code, Ir1's d orbitals hold 8.01 electrons, and dxy + dx²−y² − (dxz + dyz)/2 − dz² is −0.11, with z along the axis of Vzz; Ir2's d orbitals hold 7.97 electrons, and dxy + dx²−y² − (dxz + dyz)/2 − dz² is −0.09, with z along the axis of Vzz; Ir3's d orbitals hold 7.99 electrons, and dxy + dx²−y² − (dxz + dyz)/2 − dz² is −0.08, with z along the axis of Vzz. These counts move charge from anions to cations, so they compare only between sites with like neighbours, and to about 0.03 electron. A positive imbalance makes Vzz more positive, but uneven p orbitals, which aren't counted, often outweigh it.", "The isomer shift is against Ir metal, from the density at the nucleus by a straight line that is fitted to the measured shifts of 7 sites. So few sites make the known error itself unsure, and five of them are complex ions, which we calculated in salts of our own choice."]}, "run_times": {"this_property": ["r²SCAN single point with electric field gradients (10 atoms, 2,646 k-points): 2.4 min on 4 vCPUs (Intel Xeon).", "r²SCAN single point with electric field gradients on a coarser k-mesh as a check (10 atoms, 1,350 k-points): 99 s on 4 vCPUs (Intel Xeon).", "r²SCAN single point (10 atoms, 576 k-points): 31 s on 4 vCPUs (AMD EPYC).", "Together these used 18 vCPU-minutes."]}}